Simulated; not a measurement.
{"formula": "Cr3RhN", "space_group": "Pm-3m", "property": "phonon spectrum", "method": {"name": "harmonic phonons by finite displacements in r²SCAN", "program": "The DFT code for the forces and phonopy 4.13 for the interpolation, with our own scripts for the force constants and sums", "known_error": "In our tests on crystals that r²SCAN makes magnetic metals, the highest optical frequency at Γ, without any longitudinal shift, was typically 4% from the measured one and at worst 19% (12 crystals), but it gave a stable ferromagnet (hcp Co) a large imaginary mode in two programs."}, "notes": ["The force constants are from frozen waves at 6 distinct wavevectors, on a superlattice that is at least 10 Å across.", "Its magnetic state has less symmetry than its space group, as has any distortion that comes with it, which can split modes, and where it makes two kinds of one named point, the softer is listed.", "The electrons are smeared by 0.15 eV, which weakens any anomaly that comes from the Fermi surface.", "The sums over the modes are given whether or not the crystal survives to each temperature, and leave out anharmonicity, thermal expansion, the electrons' part and the spins' part.", "The k-points can move a metal's low modes far: in our tests a denser mesh raised one by half in one metal, and made a large imaginary one real in another.", "An instability that the Fermi surface causes between the calculated wavevectors could be missed, as could a weak one to a uniform strain.", "The Debye temperature is that of a Debye spectrum with the same mean frequency, and can lie far from the usual one, which rests on the sound waves.", "The dispersion's lines are in the reciprocal axes of the conventional cell, and run from Γ up to the wave that doubles the primitive cell. A point with * is interpolated, which is least sure for the lowest branches, and can make a real mode imaginary. The moments make some equivalent directions unlike. Each line is only one of those, and its indices don't say which.", "The remaining notes are on the crystal's structure and ground state.", "A non-collinear magnetic order, of which none was calculated, may be lower.", "r²SCAN can give a metal moments that are too large, or that the real one lacks, and can choose the wrong order.", "r²SCAN puts the magnetic metals Cr, Fe and Co too low in energy beside many of their compounds, so this crystal's energy above the hull may be too high."], "caution": "The crystal's structure or ground state is in some doubt; see the notes after the results.", "structure": {"cell": {"a": 3.927}, "sites": [["Cr", "3c", 0, 0.5, 0.5], ["Rh", "1a", 0, 0, 0], ["N", "1b", 0.5, 0.5, 0.5]], "relaxed_in": "r²SCAN", "starting_structure": "a calculated one from the Materials Project"}, "values": {"has_imaginary_modes": false, "highest_frequency_cm-1": 695, "optical_frequencies_at_gamma_cm-1": [137, 137, 144, 171, 172, 172, 245, 245, 262, 594, 675, 675], "frequencies_at_zone_boundary_cm-1": {"R": [41, 68, 68, 118, 121, 121, 212, 221, 221, 294, 294, 427, 665, 674, 674], "X": [108, 118, 130, 132, 136, 165, 171, 176, 185, 210, 247, 345, 612, 669, 695], "M": [112, 113, 115, 138, 151, 171, 179, 182, 197, 242, 288, 388, 634, 682, 689]}, "dispersion_cm-1": {"(ζ, 0, 0)": {"ζ = 0": [0, 0, 0, 137, 137, 144, 171, 172, 172, 245, 245, 262, 594, 675, 675], "ζ = 1/8*": [37, 38, 64, 138, 141, 147, 171, 172, 174, 241, 251, 267, 598, 675, 678], "ζ = 1/4*": [69, 72, 105, 140, 147, 153, 171, 173, 178, 231, 251, 297, 606, 673, 685], "ζ = 3/8*": [96, 101, 125, 138, 144, 161, 171, 175, 182, 217, 248, 331, 611, 670, 692], "ζ = 1/2": [108, 118, 130, 132, 136, 165, 171, 176, 185, 210, 247, 345, 612, 669, 695]}, "(ζ, ζ, 0)": {"ζ = 0": [0, 0, 0, 137, 137, 144, 171, 172, 172, 245, 245, 262, 594, 675, 675], "ζ = 1/8*": [53, 55, 89, 139, 143, 145, 170, 173, 176, 244, 252, 275, 603, 676, 676], "ζ = 1/4*": [87, 100, 132, 136, 146, 150, 169, 179, 197, 233, 271, 318, 621, 679, 679], "ζ = 3/8*": [104, 121, 125, 136, 149, 161, 175, 175, 215, 229, 285, 367, 632, 682, 685], "ζ = 1/2": [112, 113, 115, 138, 151, 171, 179, 182, 197, 242, 288, 388, 634, 682, 689]}, "(ζ, ζ, ζ)": {"ζ = 0": [0, 0, 0, 137, 137, 144, 171, 172, 172, 245, 245, 262, 594, 675, 675], "ζ = 1/8*": [67, 67, 108, 134, 145, 145, 174, 174, 177, 252, 252, 283, 611, 674, 674], "ζ = 1/4": [106, 106, 107, 140, 140, 144, 194, 194, 216, 271, 271, 339, 647, 675, 675], "ζ = 3/8*": [69, 104, 104, 121, 121, 132, 214, 214, 225, 286, 286, 399, 667, 675, 675], "ζ = 1/2": [41, 68, 68, 118, 121, 121, 212, 221, 221, 294, 294, 427, 665, 674, 674]}}, "density_of_states": {"bin_width_cm-1": 40, "percent_of_modes": [0, 2, 15, 21, 15, 12, 7, 4, 3, 2, 0, 0, 0, 0, 0, 5, 8, 7]}, "mean_frequency_cm-1": 278, "mean_frequency_by_element_cm-1": {"Cr": 216, "Rh": 125, "N": 617}, "debye_temperature_of_the_mean_frequency_K": 533, "widest_gap_cm-1": 167, "branch_groups": [{"branches": 12, "range_cm-1": [0, 427], "kinetic_energy_percent": {"Cr": 72, "Rh": 25}}, {"branches": 3, "range_cm-1": [594, 695], "kinetic_energy_percent": {"N": 89, "Cr": 11}}], "zero_point_energy_meV_per_atom": 51.7, "vibrational_free_energy_meV_per_atom": {"50 K": 51, "100 K": 49, "200 K": 36, "298 K": 13, "600 K": -94, "1000 K": -294}, "vibrational_entropy_J_per_K_mol_atoms": {"50 K": 1.7, "100 K": 7.5, "200 K": 18.0, "298 K": 25.8, "600 K": 41.5, "1000 K": 53.8}, "isochoric_heat_capacity_J_per_K_mol_atoms": {"50 K": 4.7, "100 K": 11.9, "200 K": 18.1, "298 K": 20.8, "600 K": 23.6, "1000 K": 24.4}, "isochoric_specific_heat_at_298_K_J_per_g_K": 0.382, "mean_on_site_force_constant_N_per_m": {"Cr": 182, "Rh": 99, "N": 331}, "rms_displacement_along_one_axis_at_298_K_Å": {"Cr": 0.075, "Rh": 0.074, "N": 0.061}, "rms_displacement_along_one_axis_at_0_K_Å": {"Cr": 0.043, "Rh": 0.037, "N": 0.048}}, "ground_state": {"method": "r²SCAN", "program": "dft", "energy_above_hull_meV_per_atom": 69, "magnetic_order": "antiferromagnetic"}, "notes_on_the_results": {"notes": ["The zone's boundary is listed only where a wave doubles the cell. The softest mode there has 100% of its kinetic energy on Cr. Cr moves furthest.", "The forces are those of its calculated antiferromagnetic order at 0 K.", "The remaining notes are on the crystal's structure and ground state.", "In its magnetic order, a distortion strains the crystal by up to 2.6%, which is averaged out in the structure that is given."]}, "run_times": {"this_property": ["r²SCAN single point, 30 runs (spin-polarised): from 13 s (10 atoms, 784 k-points) to 3.0 min (20 atoms, 392 k-points) on 16 vCPUs, summing to 38 min.", "phonopy, phonon spectrum and thermal properties from given force constants (5 atoms): 1 s on 4 vCPUs (AMD EPYC).", "phonopy, phonon density of states from given force constants (5 atoms): 1 s on 4 vCPUs (AMD EPYC).", "phonopy, phonon dispersion from given force constants (5 atoms): 1 s on 4 vCPUs (AMD EPYC).", "Together these used 10 vCPU-hours."]}}